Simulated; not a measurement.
{"material": "amorphous P₀.₉B₀.₁O₂.₄ on 4H-SiC", "family": "amorphous insulators on GaN and silicon carbide", "design": {"channel": "4H-SiC", "host": "P", "guest": "B", "share": 0.1, "nitrogen": 0}, "what": "one periodic stack of amorphous P₀.₉B₀.₁O₂.₄ and 4H-SiC(0001), with two interfaces", "formula": "B3C120H24O84P27Si120", "method": "Quenched from the melt with the learned potential PET-MAD, and partly relaxed in r²SCAN with the channel's inner planes held. The barriers use this stack's line-up, HSE06 edges for the channel, and dielectric-dependent PBE0 edges for the vibrating glass. The channel is two mirrored halves, whose backs are capped with hydrogen and face each other across a gap.", "check_against_measurements": {"summary": "Barriers for holes were compared with 18 photoemission values from three groups, mostly of simple oxides on GaN. A change of insulator within one group's values was 0.63 eV off, against 1.03 eV for predicting no change, but among the metal oxides alone it was hardly better than predicting no change. Barriers for electrons failed the same check (1.6 eV off, no better than no change), and oxynitrides, the interface's own dipole and the other properties are unchecked.", "properties": {"barrier for holes": {"bar": "missed, with an error in a change of 0.63 eV, where 0.5 was allowed and predicting no change gives 1.03", "least_change_taken_as_resolved": "0.65 eV"}}, "failed": {"barrier for electrons": "an error in a change of 1.63 eV, against a bar of 0.50 and 1.60 for predicting no change"}}, "known_limit": "Against 12 measured cases on GaN and SiC, ten of this method's conduction edges were within about 0.8 eV, as often high as low. MgO's was about 3 eV too low, and that of an oxide of Al and Ti 1.5 eV too high. So a change in the barrier for electrons between insulators was no better than predicting none.", "caveats": ["By our own rule, a cell is partly crystallised if its cations' strongest Bragg peak is over half a perfect crystal's. Glassy ones have 0.15 to 0.4 of it, and some lie between.", "The hybrid's gaps of these glasses can miss those of real films by about 2 eV either way. Silica's is 9.9 eV against a measured 8.9 (Afanas'ev and Stesmans, 2000), and MgO's barriers on GaN are 2.3 eV for holes and 0.1 for electrons, against a measured 1.2 and 2.8 (Supardan and colleagues, 2019)."], "quench_ps": 13.8, "partly_crystallised": false, "strongest_bragg_peak_of_the_cations": 0.239, "barriers_ev": {"electrons": 5.902, "holes": 0.591}, "r2scan_gap_at_one_k_point_ev": 0.621, "largest_force_left_ev_angstrom": 0.372, "structure_from_learned_potential": {"lattice_angstrom": [[9.228, 5.328, 0.0], [-9.228, 5.328, 0.0], [0.0, 0.0, 49.91]], "sites_fractional": [["Si", 0.0061, 0.5007, 0.5493], ["Si", 0.1665, 0.8397, 0.5505], ["Si", 0.9954, 0.9991, 0.5484], ["Si", 0.1648, 0.3374, 0.5494], ["Si", 0.3394, 0.676, 0.5477], ["Si", 0.337, 0.1716, 0.5498], ["Si", 0.5063, 0.5036, 0.5487], ["Si", 0.6617, 0.8385, 0.5478], ["Si", 0.4983, 0.9992, 0.5477], ["Si", 0.6693, 0.3373, 0.5477], ["Si", 0.8346, 0.6658, 0.5473], ["Si", 0.8357, 0.1681, 0.5487], ["C", 0.1684, 0.672, 0.5375], ["C", 0.3327, 0.0034, 0.537], ["C", 0.1668, 0.1689, 0.5382], ["C", 0.3367, 0.5033, 0.5379], ["C", 0.5001, 0.8373, 0.5337], ["C", 0.5017, 0.3362, 0.536], ["C", 0.6688, 0.6716, 0.5367], ["C", 0.8317, 0.0011, 0.536], ["C", 0.6673, 0.1688, 0.5374], ["C", 0.8382, 0.5009, 0.536], ["C", 0.9996, 0.834, 0.5368], ["C", 0.0003, 0.3344, 0.5358], ["Si", 0.1668, 0.6681, 0.4989], ["Si", 0.3328, 0.0002, 0.4987], ["Si", 0.1668, 0.1673, 0.4991], ["Si", 0.3341, 0.5004, 0.4989], ["Si", 0.4999, 0.8339, 0.4972], ["Si", 0.4999, 0.3336, 0.4983], ["Si", 0.6668, 0.6676, 0.4984], ["Si", 0.833, 0.0002, 0.4982], ["Si", 0.6669, 0.1671, 0.4986], ["Si", 0.8346, 0.4999, 0.4982], ["Si", 0.0001, 0.8332, 0.4985], ["Si", 0.9998, 0.3334, 0.4983], ["C", 0.1667, 0.5, 0.4861], ["C", 0.3333, 0.8333, 0.4861], ["C", 0.1667, 1.0, 0.4861], ["C", 0.3333, 0.3333, 0.4861], ["C", 0.5, 0.6667, 0.4861], ["C", 0.5, 0.1667, 0.4861], ["C", 0.6667, 0.5, 0.4861], ["C", 0.8333, 0.8333, 0.4861], ["C", 0.6667, 1.0, 0.4861], ["C", 0.8333, 0.3333, 0.4861], ["C", 0.0, 0.6667, 0.4861], ["C", 0.0, 0.1667, 0.4861], ["Si", 0.1667, 0.5, 0.4482], ["Si", 0.3333, 0.8333, 0.4482], ["Si", 0.1667, 1.0, 0.4482], ["Si", 0.3333, 0.3333, 0.4482], ["Si", 0.5, 0.6667, 0.4482], ["Si", 0.5, 0.1667, 0.4482], ["Si", 0.6667, 0.5, 0.4482], ["Si", 0.8333, 0.8333, 0.4482], ["Si", 0.6667, 1.0, 0.4482], ["Si", 0.8333, 0.3333, 0.4482], ["Si", 0.0, 0.6667, 0.4482], ["Si", 0.0, 0.1667, 0.4482], ["C", 0.1667, 0.6667, 0.4355], ["C", 0.3333, 0.0, 0.4355], ["C", 0.1667, 0.1667, 0.4355], ["C", 0.3333, 0.5, 0.4355], ["C", 0.5, 0.8333, 0.4355], ["C", 0.5, 0.3333, 0.4355], ["C", 0.6667, 0.6667, 0.4355], ["C", 0.8333, 0.0, 0.4355], ["C", 0.6667, 0.1667, 0.4355], ["C", 0.8333, 0.5, 0.4355], ["C", 0.0, 0.8333, 0.4355], ["C", 0.0, 0.3333, 0.4355], ["Si", 0.1667, 0.6667, 0.3977], ["Si", 0.3333, 0.0, 0.3977], ["Si", 0.1667, 0.1667, 0.3977], ["Si", 0.3333, 0.5, 0.3977], ["Si", 0.5, 0.8333, 0.3977], ["Si", 0.5, 0.3333, 0.3977], ["Si", 0.6667, 0.6667, 0.3977], ["Si", 0.8333, 0.0, 0.3977], ["Si", 0.6667, 0.1667, 0.3977], ["Si", 0.8333, 0.5, 0.3977], ["Si", 0.0, 0.8333, 0.3977], ["Si", 0.0, 0.3333, 0.3977], ["C", 1.0, 0.5, 0.3852], ["C", 0.1667, 0.8333, 0.3852], ["C", 0.0, 0.0, 0.3852], ["C", 0.1667, 0.3333, 0.3852], ["C", 0.3333, 0.6667, 0.3852], ["C", 0.3333, 0.1667, 0.3852], ["C", 0.5, 0.5, 0.3852], ["C", 0.6667, 0.8333, 0.3852], ["C", 0.5, 1.0, 0.3852], ["C", 0.6667, 0.3333, 0.3852], ["C", 0.8333, 0.6667, 0.3852], ["C", 0.8333, 0.1667, 0.3852], ["Si", 1.0, 0.5, 0.3473], ["Si", 0.1667, 0.8333, 0.3473], ["Si", 0.0, 0.0, 0.3473], ["Si", 0.1667, 0.3333, 0.3473], ["Si", 0.3333, 0.6667, 0.3473], ["Si", 0.3333, 0.1667, 0.3473], ["Si", 0.5, 0.5, 0.3473], ["Si", 0.6667, 0.8333, 0.3473], ["Si", 0.5, 1.0, 0.3473], ["Si", 0.6667, 0.3333, 0.3473], ["Si", 0.8333, 0.6667, 0.3473], ["Si", 0.8333, 0.1667, 0.3473], ["C", 0.1667, 0.6667, 0.3346], ["C", 0.3333, 0.0, 0.3346], ["C", 0.1667, 0.1667, 0.3346], ["C", 0.3333, 0.5, 0.3346], ["C", 0.5, 0.8333, 0.3346], ["C", 0.5, 0.3333, 0.3346], ["C", 0.6667, 0.6667, 0.3346], ["C", 0.8333, 0.0, 0.3346], ["C", 0.6667, 0.1667, 0.3346], ["C", 0.8333, 0.5, 0.3346], ["C", 0.0, 0.8333, 0.3346], ["C", 0.0, 0.3333, 0.3346], ["H", 0.1667, 0.6667, 0.3132], ["H", 0.3333, 0.0, 0.3132], ["H", 0.1667, 0.1667, 0.3132], ["H", 0.3333, 0.5, 0.3132], ["H", 0.5, 0.8333, 0.3132], ["H", 0.5, 0.3333, 0.3132], ["H", 0.6667, 0.6667, 0.3132], ["H", 0.8333, 0.0, 0.3132], ["H", 0.6667, 0.1667, 0.3132], ["H", 0.8333, 0.5, 0.3132], ["H", 0.0, 0.8333, 0.3132], ["H", 0.0, 0.3333, 0.3132], ["Si", 0.0042, 0.501, 0.9995], ["Si", 0.1701, 0.84, 0.9982], ["Si", 0.9996, 0.004, 0.0001], ["Si", 0.165, 0.3365, 0.0002], ["Si", 0.3297, 0.6634, 0.9996], ["Si", 0.335, 0.1684, 0.003], ["Si", 0.4954, 0.4941, 0.0018], ["Si", 0.6685, 0.8276, 0.9996], ["Si", 0.5046, 0.0009, 0.0001], ["Si", 0.6626, 0.3348, 0.0021], ["Si", 0.8322, 0.6689, 0.9994], ["Si", 0.8258, 0.1667, 0.9987], ["C", 0.167, 0.6709, 0.0119], ["C", 0.3361, 0.0004, 0.0124], ["C", 0.1665, 0.1692, 0.0124], ["C", 0.3323, 0.5, 0.0131], ["C", 0.5002, 0.8301, 0.0112], ["C", 0.4989, 0.3336, 0.0154], ["C", 0.6642, 0.6619, 0.0129], ["C", 0.8303, 0.0007, 0.0117], ["C", 0.6653, 0.1689, 0.0132], ["C", 0.8356, 0.5019, 0.011], ["C", 0.0008, 0.8358, 0.0115], ["C", 0.9957, 0.3307, 0.0122], ["Si", 0.1667, 0.6679, 0.0501], ["Si", 0.3338, 0.9994, 0.0505], ["Si", 0.1663, 0.1674, 0.0507], ["Si", 0.3332, 0.5001, 0.0508], ["Si", 0.4999, 0.8323, 0.05], ["Si", 0.4999, 0.3335, 0.052], ["Si", 0.6662, 0.6659, 0.0507], ["Si", 0.8327, 0.0004, 0.0501], ["Si", 0.6665, 0.167, 0.0508], ["Si", 0.8343, 0.5007, 0.0501], ["Si", 0.0004, 0.8337, 0.05], ["Si", 0.9987, 0.3324, 0.0503], ["C", 0.1667, 0.5, 0.063], ["C", 0.3333, 0.8333, 0.063], ["C", 0.1667, 1.0, 0.063], ["C", 0.3333, 0.3333, 0.063], ["C", 0.5, 0.6667, 0.063], ["C", 0.5, 0.1667, 0.063], ["C", 0.6667, 0.5, 0.063], ["C", 0.8333, 0.8333, 0.063], ["C", 0.6667, 1.0, 0.063], ["C", 0.8333, 0.3333, 0.063], ["C", 0.0, 0.6667, 0.063], ["C", 0.0, 0.1667, 0.063], ["Si", 0.1667, 0.5, 0.1009], ["Si", 0.3333, 0.8333, 0.1009], ["Si", 0.1667, 1.0, 0.1009], ["Si", 0.3333, 0.3333, 0.1009], ["Si", 0.5, 0.6667, 0.1009], ["Si", 0.5, 0.1667, 0.1009], ["Si", 0.6667, 0.5, 0.1009], ["Si", 0.8333, 0.8333, 0.1009], ["Si", 0.6667, 1.0, 0.1009], ["Si", 0.8333, 0.3333, 0.1009], ["Si", 0.0, 0.6667, 0.1009], ["Si", 0.0, 0.1667, 0.1009], ["C", 0.1667, 0.6667, 0.1135], ["C", 0.3333, 0.0, 0.1135], ["C", 0.1667, 0.1667, 0.1135], ["C", 0.3333, 0.5, 0.1135], ["C", 0.5, 0.8333, 0.1135], ["C", 0.5, 0.3333, 0.1135], ["C", 0.6667, 0.6667, 0.1135], ["C", 0.8333, 0.0, 0.1135], ["C", 0.6667, 0.1667, 0.1135], ["C", 0.8333, 0.5, 0.1135], ["C", 0.0, 0.8333, 0.1135], ["C", 0.0, 0.3333, 0.1135], ["Si", 0.1667, 0.6667, 0.1514], ["Si", 0.3333, 0.0, 0.1514], ["Si", 0.1667, 0.1667, 0.1514], ["Si", 0.3333, 0.5, 0.1514], ["Si", 0.5, 0.8333, 0.1514], ["Si", 0.5, 0.3333, 0.1514], ["Si", 0.6667, 0.6667, 0.1514], ["Si", 0.8333, 0.0, 0.1514], ["Si", 0.6667, 0.1667, 0.1514], ["Si", 0.8333, 0.5, 0.1514], ["Si", 0.0, 0.8333, 0.1514], ["Si", 0.0, 0.3333, 0.1514], ["C", 1.0, 0.5, 0.1638], ["C", 0.1667, 0.8333, 0.1638], ["C", 0.0, 0.0, 0.1638], ["C", 0.1667, 0.3333, 0.1638], ["C", 0.3333, 0.6667, 0.1638], ["C", 0.3333, 0.1667, 0.1638], ["C", 0.5, 0.5, 0.1638], ["C", 0.6667, 0.8333, 0.1638], ["C", 0.5, 1.0, 0.1638], ["C", 0.6667, 0.3333, 0.1638], ["C", 0.8333, 0.6667, 0.1638], ["C", 0.8333, 0.1667, 0.1638], ["Si", 1.0, 0.5, 0.2018], ["Si", 0.1667, 0.8333, 0.2018], ["Si", 0.0, 0.0, 0.2018], ["Si", 0.1667, 0.3333, 0.2018], ["Si", 0.3333, 0.6667, 0.2018], ["Si", 0.3333, 0.1667, 0.2018], ["Si", 0.5, 0.5, 0.2018], ["Si", 0.6667, 0.8333, 0.2018], ["Si", 0.5, 1.0, 0.2018], ["Si", 0.6667, 0.3333, 0.2018], ["Si", 0.8333, 0.6667, 0.2018], ["Si", 0.8333, 0.1667, 0.2018], ["C", 0.1667, 0.6667, 0.2144], ["C", 0.3333, 0.0, 0.2144], ["C", 0.1667, 0.1667, 0.2144], ["C", 0.3333, 0.5, 0.2144], ["C", 0.5, 0.8333, 0.2144], ["C", 0.5, 0.3333, 0.2144], ["C", 0.6667, 0.6667, 0.2144], ["C", 0.8333, 0.0, 0.2144], ["C", 0.6667, 0.1667, 0.2144], ["C", 0.8333, 0.5, 0.2144], ["C", 0.0, 0.8333, 0.2144], ["C", 0.0, 0.3333, 0.2144], ["H", 0.1667, 0.6667, 0.2359], ["H", 0.3333, 0.0, 0.2359], ["H", 0.1667, 0.1667, 0.2359], ["H", 0.3333, 0.5, 0.2359], ["H", 0.5, 0.8333, 0.2359], ["H", 0.5, 0.3333, 0.2359], ["H", 0.6667, 0.6667, 0.2359], ["H", 0.8333, 0.0, 0.2359], ["H", 0.6667, 0.1667, 0.2359], ["H", 0.8333, 0.5, 0.2359], ["H", 0.0, 0.8333, 0.2359], ["H", 0.0, 0.3333, 0.2359], ["O", 0.7963, 0.1655, 0.9659], ["P", 0.3237, 0.2854, 0.7085], ["P", 0.7625, 0.0189, 0.6832], ["O", 0.1669, 0.3625, 0.9677], ["O", 0.0485, 0.377, 0.7461], ["O", 0.2225, 0.5427, 0.6186], ["P", 0.0022, 0.0173, 0.9362], ["O", 0.4336, 0.8594, 0.719], ["O", 0.8463, 0.1638, 0.581], ["O", 0.6048, 0.0136, 0.6832], ["O", 0.997, 0.1343, 0.9229], ["O", 0.6908, 0.5044, 0.6229], ["O", 0.6862, 0.8103, 0.9674], ["B", 0.5776, 0.4026, 0.6397], ["O", 0.7843, 0.9679, 0.7092], ["O", 0.2235, 0.5277, 0.7083], ["O", 0.6742, 0.3643, 0.5811], ["O", 0.4814, 0.4573, 0.9684], ["P", 0.743, 0.7345, 0.9468], ["O", 0.8778, 0.3607, 0.8831], ["O", 0.6867, 0.275, 0.8025], ["P", 0.1568, 0.8736, 0.6151], ["O", 0.1124, 0.5749, 0.776], ["P", 0.4895, 0.3245, 0.9573], ["O", 0.8723, 0.8584, 0.9306], ["O", 0.7818, 0.7966, 0.6111], ["O", 0.6558, 0.6649, 0.6861], ["O", 0.8196, 0.6323, 0.5805], ["O", 0.0442, 0.9247, 0.623], ["P", 0.7249, 0.2593, 0.7721], ["O", 0.1319, 0.743, 0.6282], ["O", 0.1823, 0.8285, 0.7323], ["P", 0.1671, 0.498, 0.953], ["O", 0.6191, 0.2492, 0.8485], ["O", 0.4054, 0.2162, 0.7238], ["O", 0.6722, 0.418, 0.8856], ["O", 0.4911, 0.9768, 0.5803], ["O", 0.6099, 0.2837, 0.7557], ["O", 0.342, 0.6435, 0.8045], ["B", 0.0091, 0.4521, 0.7634], ["O", 0.713, 0.4907, 0.7109], ["O", 0.3028, 0.0223, 0.6204], ["B", 0.4878, 0.1507, 0.9191], ["O", 0.481, 0.2782, 0.6265], ["O", 0.632, 0.8499, 0.5798], ["O", 0.4534, 0.4464, 0.7036], ["O", 0.9766, 0.3215, 0.6192], ["O", 0.3089, 0.5399, 0.7568], ["O", 0.7068, 0.1372, 0.6233], ["P", 0.3299, 0.1804, 0.6137], ["O", 0.428, 0.3188, 0.862], ["O", 0.005, 0.0226, 0.968], ["P", 0.5869, 0.7254, 0.6641], ["P", 0.8455, 0.1669, 0.6131], ["O", 0.7289, 0.1278, 0.7666], ["O", 0.8681, 0.1531, 0.6698], ["O", 0.6359, 0.6258, 0.9294], ["O", 0.1504, 0.7765, 0.9179], ["O", 0.1515, 0.351, 0.5817], ["O", 0.6318, 0.3385, 0.9694], ["O", 0.6493, 0.054, 0.8289], ["O", 0.032, 0.5003, 0.967], ["O", 0.3542, 0.2088, 0.7738], ["P", 0.6815, 0.5044, 0.5927], ["O", 0.8665, 0.4088, 0.7682], ["O", 0.3044, 0.6346, 0.9671], ["O", 0.8065, 0.946, 0.8377], ["P", 0.5352, 0.2843, 0.8713], ["P", 0.4945, 0.8432, 0.5945], ["O", 0.4891, 0.1542, 0.8908], ["O", 0.8242, 0.6798, 0.9668], ["P", 0.8099, 0.08, 0.8312], ["P", 0.6148, 0.5061, 0.6932], ["O", 0.2337, 0.315, 0.7306], ["O", 0.4267, 0.0339, 0.7501], ["P", 0.8153, 0.4311, 0.8986], ["O", 0.4787, 0.2912, 0.9281], ["O", 0.3557, 0.1897, 0.9702], ["P", 0.204, 0.4475, 0.7328], ["O", 0.0238, 0.4938, 0.5821], ["O", 0.1859, 0.8685, 0.9658], ["O", 0.6287, 0.1802, 0.9304], ["O", 0.4675, 0.7429, 0.6796], ["O", 0.6697, 0.9664, 0.9297], ["O", 0.141, 0.0075, 0.9295], ["O", 0.2478, 0.2067, 0.6848], ["P", 0.3289, 0.8715, 0.7401], ["O", 0.1663, 0.494, 0.9243], ["O", 0.5285, 0.0041, 0.9679], ["P", 0.211, 0.9064, 0.934], ["P", 0.4495, 0.8799, 0.687], ["O", 0.3651, 0.7072, 0.5798], ["P", 0.9161, 0.9328, 0.6094], ["P", 0.1071, 0.4387, 0.6021], ["O", 0.3342, 0.891, 0.6741], ["P", 0.6584, 0.0718, 0.9462], ["O", 0.5326, 0.6228, 0.6419], ["O", 0.5449, 0.5072, 0.582], ["O", 0.9828, 0.9909, 0.5807], ["O", 0.2176, 0.2143, 0.6198], ["O", 0.5877, 0.4158, 0.6662], ["O", 0.9115, 0.0671, 0.6209], ["P", 0.4373, 0.1857, 0.7536], ["O", 0.3725, 0.0199, 0.9304], ["O", 0.9221, 0.2277, 0.8252], ["O", 0.4298, 0.0664, 0.8144], ["O", 0.7147, 0.8828, 0.6606], ["P", 0.2822, 0.6366, 0.7784], ["O", 0.8542, 0.5166, 0.9229], ["O", 0.3513, 0.7914, 0.7647], ["P", 0.5788, 0.1526, 0.8227], ["O", 0.3622, 0.187, 0.5821], ["O", 0.1564, 0.8614, 0.5828], ["O", 0.4889, 0.8451, 0.6231]]}, "structure_after_r2scan": {"lattice_angstrom": [[9.228, 5.328, 0.0], [-9.228, 5.328, 0.0], [0.0, 0.0, 49.91]], "sites_fractional": [["Si", 0.0041, 0.499, 0.5499], ["Si", 0.1665, 0.8406, 0.5508], ["Si", 0.9923, 0.9952, 0.5491], ["Si", 0.1634, 0.3362, 0.5495], ["Si", 0.3386, 0.6727, 0.548], ["Si", 0.3356, 0.1718, 0.5504], ["Si", 0.5058, 0.5024, 0.5489], ["Si", 0.662, 0.8368, 0.5474], ["Si", 0.4971, 0.9965, 0.5488], ["Si", 0.6676, 0.336, 0.5485], ["Si", 0.8335, 0.6642, 0.5478], ["Si", 0.835, 0.1662, 0.5489], ["C", 0.1678, 0.671, 0.5381], ["C", 0.3335, 0.0038, 0.5374], ["C", 0.1642, 0.1665, 0.5386], ["C", 0.3358, 0.501, 0.5377], ["C", 0.4989, 0.8355, 0.5339], ["C", 0.5007, 0.3349, 0.5361], ["C", 0.6684, 0.6703, 0.5364], ["C", 0.8314, 0.0003, 0.5357], ["C", 0.666, 0.167, 0.538], ["C", 0.837, 0.4993, 0.5362], ["C", 0.9989, 0.8323, 0.5367], ["C", 0.999, 0.3335, 0.5358], ["Si", 0.1666, 0.6679, 0.4993], ["Si", 0.3332, 0.0005, 0.4992], ["Si", 0.166, 0.1666, 0.4995], ["Si", 0.3341, 0.5, 0.499], ["Si", 0.4996, 0.8338, 0.4975], ["Si", 0.4998, 0.3333, 0.4986], ["Si", 0.6669, 0.6674, 0.4985], ["Si", 0.833, 0.0, 0.4983], ["Si", 0.6664, 0.1667, 0.4991], ["Si", 0.8346, 0.4995, 0.4986], ["Si", 0.9998, 0.8328, 0.4987], ["Si", 0.9996, 0.3332, 0.4985], ["C", 0.1667, 0.5, 0.4861], ["C", 0.3333, 0.8333, 0.4861], ["C", 0.1667, 1.0, 0.4861], ["C", 0.3333, 0.3333, 0.4861], ["C", 0.5, 0.6667, 0.4861], ["C", 0.5, 0.1667, 0.4861], ["C", 0.6667, 0.5, 0.4861], ["C", 0.8333, 0.8333, 0.4861], ["C", 0.6667, 1.0, 0.4861], ["C", 0.8333, 0.3333, 0.4861], ["C", 0.0, 0.6667, 0.4861], ["C", 0.0, 0.1667, 0.4861], ["Si", 0.1667, 0.5, 0.4482], ["Si", 0.3333, 0.8333, 0.4482], ["Si", 0.1667, 1.0, 0.4482], ["Si", 0.3333, 0.3333, 0.4482], ["Si", 0.5, 0.6667, 0.4482], ["Si", 0.5, 0.1667, 0.4482], ["Si", 0.6667, 0.5, 0.4482], ["Si", 0.8333, 0.8333, 0.4482], ["Si", 0.6667, 1.0, 0.4482], ["Si", 0.8333, 0.3333, 0.4482], ["Si", 0.0, 0.6667, 0.4482], ["Si", 0.0, 0.1667, 0.4482], ["C", 0.1667, 0.6667, 0.4355], ["C", 0.3333, 0.0, 0.4355], ["C", 0.1667, 0.1667, 0.4355], ["C", 0.3333, 0.5, 0.4355], ["C", 0.5, 0.8333, 0.4355], ["C", 0.5, 0.3333, 0.4355], ["C", 0.6667, 0.6667, 0.4355], ["C", 0.8333, 0.0, 0.4355], ["C", 0.6667, 0.1667, 0.4355], ["C", 0.8333, 0.5, 0.4355], ["C", 0.0, 0.8333, 0.4355], ["C", 0.0, 0.3333, 0.4355], ["Si", 0.1667, 0.6667, 0.3977], ["Si", 0.3333, 0.0, 0.3977], ["Si", 0.1667, 0.1667, 0.3977], ["Si", 0.3333, 0.5, 0.3977], ["Si", 0.5, 0.8333, 0.3977], ["Si", 0.5, 0.3333, 0.3977], ["Si", 0.6667, 0.6667, 0.3977], ["Si", 0.8333, 0.0, 0.3977], ["Si", 0.6667, 0.1667, 0.3977], ["Si", 0.8333, 0.5, 0.3977], ["Si", 0.0, 0.8333, 0.3977], ["Si", 0.0, 0.3333, 0.3977], ["C", 1.0, 0.5, 0.3852], ["C", 0.1667, 0.8333, 0.3852], ["C", 0.0, 0.0, 0.3852], ["C", 0.1667, 0.3333, 0.3852], ["C", 0.3333, 0.6667, 0.3852], ["C", 0.3333, 0.1667, 0.3852], ["C", 0.5, 0.5, 0.3852], ["C", 0.6667, 0.8333, 0.3852], ["C", 0.5, 1.0, 0.3852], ["C", 0.6667, 0.3333, 0.3852], ["C", 0.8333, 0.6667, 0.3852], ["C", 0.8333, 0.1667, 0.3852], ["Si", 1.0, 0.5, 0.3473], ["Si", 0.1667, 0.8333, 0.3473], ["Si", 0.0, 0.0, 0.3473], ["Si", 0.1667, 0.3333, 0.3473], ["Si", 0.3333, 0.6667, 0.3473], ["Si", 0.3333, 0.1667, 0.3473], ["Si", 0.5, 0.5, 0.3473], ["Si", 0.6667, 0.8333, 0.3473], ["Si", 0.5, 1.0, 0.3473], ["Si", 0.6667, 0.3333, 0.3473], ["Si", 0.8333, 0.6667, 0.3473], ["Si", 0.8333, 0.1667, 0.3473], ["C", 0.1667, 0.6667, 0.3346], ["C", 0.3333, 0.0, 0.3346], ["C", 0.1667, 0.1667, 0.3346], ["C", 0.3333, 0.5, 0.3346], ["C", 0.5, 0.8333, 0.3346], ["C", 0.5, 0.3333, 0.3346], ["C", 0.6667, 0.6667, 0.3346], ["C", 0.8333, 0.0, 0.3346], ["C", 0.6667, 0.1667, 0.3346], ["C", 0.8333, 0.5, 0.3346], ["C", 0.0, 0.8333, 0.3346], ["C", 0.0, 0.3333, 0.3346], ["H", 0.1667, 0.6667, 0.3132], ["H", 0.3333, 0.0, 0.3132], ["H", 0.1667, 0.1667, 0.3132], ["H", 0.3333, 0.5, 0.3132], ["H", 0.5, 0.8333, 0.3132], ["H", 0.5, 0.3333, 0.3132], ["H", 0.6667, 0.6667, 0.3132], ["H", 0.8333, 0.0, 0.3132], ["H", 0.6667, 0.1667, 0.3132], ["H", 0.8333, 0.5, 0.3132], ["H", 0.0, 0.8333, 0.3132], ["H", 0.0, 0.3333, 0.3132], ["Si", 0.0049, 0.5007, 0.9993], ["Si", 0.1711, 0.8402, 0.9981], ["Si", 0.0001, 0.0029, 0.0], ["Si", 0.1656, 0.3358, 0.0003], ["Si", 0.3305, 0.6634, 0.9997], ["Si", 0.3355, 0.1679, 0.0026], ["Si", 0.4959, 0.4936, 0.0016], ["Si", 0.6687, 0.8271, 0.9995], ["Si", 0.5051, 0.0008, 1.0], ["Si", 0.663, 0.3343, 0.0018], ["Si", 0.8328, 0.6686, 0.9994], ["Si", 0.8266, 0.1667, 0.9987], ["C", 0.1675, 0.6709, 0.0119], ["C", 0.3367, 0.0004, 0.0124], ["C", 0.1669, 0.1685, 0.0124], ["C", 0.333, 0.4997, 0.0132], ["C", 0.5008, 0.8301, 0.0112], ["C", 0.4993, 0.3331, 0.0153], ["C", 0.6647, 0.6616, 0.013], ["C", 0.8311, 0.0003, 0.0116], ["C", 0.6657, 0.1687, 0.0132], ["C", 0.8361, 0.5016, 0.0108], ["C", 0.0014, 0.8352, 0.0115], ["C", 0.9963, 0.3305, 0.0122], ["Si", 0.1667, 0.6679, 0.0499], ["Si", 0.334, 0.9995, 0.0504], ["Si", 0.1664, 0.1673, 0.0505], ["Si", 0.3334, 0.5001, 0.0506], ["Si", 0.4999, 0.8321, 0.0498], ["Si", 0.4999, 0.3333, 0.0518], ["Si", 0.6661, 0.6656, 0.0505], ["Si", 0.8327, 0.0003, 0.0499], ["Si", 0.6665, 0.167, 0.0506], ["Si", 0.8344, 0.5006, 0.0499], ["Si", 0.0004, 0.8334, 0.0499], ["Si", 0.9987, 0.3322, 0.0501], ["C", 0.1667, 0.5, 0.063], ["C", 0.3333, 0.8333, 0.063], ["C", 0.1667, 1.0, 0.063], ["C", 0.3333, 0.3333, 0.063], ["C", 0.5, 0.6667, 0.063], ["C", 0.5, 0.1667, 0.063], ["C", 0.6667, 0.5, 0.063], ["C", 0.8333, 0.8333, 0.063], ["C", 0.6667, 1.0, 0.063], ["C", 0.8333, 0.3333, 0.063], ["C", 0.0, 0.6667, 0.063], ["C", 0.0, 0.1667, 0.063], ["Si", 0.1667, 0.5, 0.1009], ["Si", 0.3333, 0.8333, 0.1009], ["Si", 0.1667, 1.0, 0.1009], ["Si", 0.3333, 0.3333, 0.1009], ["Si", 0.5, 0.6667, 0.1009], ["Si", 0.5, 0.1667, 0.1009], ["Si", 0.6667, 0.5, 0.1009], ["Si", 0.8333, 0.8333, 0.1009], ["Si", 0.6667, 1.0, 0.1009], ["Si", 0.8333, 0.3333, 0.1009], ["Si", 0.0, 0.6667, 0.1009], ["Si", 0.0, 0.1667, 0.1009], ["C", 0.1667, 0.6667, 0.1135], ["C", 0.3333, 0.0, 0.1135], ["C", 0.1667, 0.1667, 0.1135], ["C", 0.3333, 0.5, 0.1135], ["C", 0.5, 0.8333, 0.1135], ["C", 0.5, 0.3333, 0.1135], ["C", 0.6667, 0.6667, 0.1135], ["C", 0.8333, 0.0, 0.1135], ["C", 0.6667, 0.1667, 0.1135], ["C", 0.8333, 0.5, 0.1135], ["C", 0.0, 0.8333, 0.1135], ["C", 0.0, 0.3333, 0.1135], ["Si", 0.1667, 0.6667, 0.1514], ["Si", 0.3333, 0.0, 0.1514], ["Si", 0.1667, 0.1667, 0.1514], ["Si", 0.3333, 0.5, 0.1514], ["Si", 0.5, 0.8333, 0.1514], ["Si", 0.5, 0.3333, 0.1514], ["Si", 0.6667, 0.6667, 0.1514], ["Si", 0.8333, 0.0, 0.1514], ["Si", 0.6667, 0.1667, 0.1514], ["Si", 0.8333, 0.5, 0.1514], ["Si", 0.0, 0.8333, 0.1514], ["Si", 0.0, 0.3333, 0.1514], ["C", 1.0, 0.5, 0.1638], ["C", 0.1667, 0.8333, 0.1638], ["C", 0.0, 0.0, 0.1638], ["C", 0.1667, 0.3333, 0.1638], ["C", 0.3333, 0.6667, 0.1638], ["C", 0.3333, 0.1667, 0.1638], ["C", 0.5, 0.5, 0.1638], ["C", 0.6667, 0.8333, 0.1638], ["C", 0.5, 1.0, 0.1638], ["C", 0.6667, 0.3333, 0.1638], ["C", 0.8333, 0.6667, 0.1638], ["C", 0.8333, 0.1667, 0.1638], ["Si", 1.0, 0.5, 0.2018], ["Si", 0.1667, 0.8333, 0.2018], ["Si", 0.0, 0.0, 0.2018], ["Si", 0.1667, 0.3333, 0.2018], ["Si", 0.3333, 0.6667, 0.2018], ["Si", 0.3333, 0.1667, 0.2018], ["Si", 0.5, 0.5, 0.2018], ["Si", 0.6667, 0.8333, 0.2018], ["Si", 0.5, 1.0, 0.2018], ["Si", 0.6667, 0.3333, 0.2018], ["Si", 0.8333, 0.6667, 0.2018], ["Si", 0.8333, 0.1667, 0.2018], ["C", 0.1667, 0.6667, 0.2144], ["C", 0.3333, 0.0, 0.2144], ["C", 0.1667, 0.1667, 0.2144], ["C", 0.3333, 0.5, 0.2144], ["C", 0.5, 0.8333, 0.2144], ["C", 0.5, 0.3333, 0.2144], ["C", 0.6667, 0.6667, 0.2144], ["C", 0.8333, 0.0, 0.2144], ["C", 0.6667, 0.1667, 0.2144], ["C", 0.8333, 0.5, 0.2144], ["C", 0.0, 0.8333, 0.2144], ["C", 0.0, 0.3333, 0.2144], ["H", 0.1667, 0.6667, 0.2359], ["H", 0.3333, 0.0, 0.2359], ["H", 0.1667, 0.1667, 0.2359], ["H", 0.3333, 0.5, 0.2359], ["H", 0.5, 0.8333, 0.2359], ["H", 0.5, 0.3333, 0.2359], ["H", 0.6667, 0.6667, 0.2359], ["H", 0.8333, 0.0, 0.2359], ["H", 0.6667, 0.1667, 0.2359], ["H", 0.8333, 0.5, 0.2359], ["H", 0.0, 0.8333, 0.2359], ["H", 0.0, 0.3333, 0.2359], ["O", 0.7969, 0.1669, 0.9661], ["P", 0.3058, 0.1956, 0.7071], ["P", 0.7388, 0.9574, 0.6856], ["O", 0.1685, 0.3619, 0.9678], ["O", 0.0125, 0.2773, 0.7404], ["O", 0.2149, 0.5358, 0.6199], ["P", 0.0032, 0.015, 0.9361], ["O", 0.4143, 0.7968, 0.719], ["O", 0.8468, 0.1593, 0.581], ["O", 0.5785, 0.9477, 0.6822], ["O", 0.0003, 0.1354, 0.9239], ["O", 0.6875, 0.5026, 0.6235], ["O", 0.6845, 0.8073, 0.9673], ["B", 0.5549, 0.4333, 0.643], ["O", 0.7488, 0.9061, 0.7122], ["O", 0.2072, 0.4372, 0.7055], ["O", 0.6716, 0.3637, 0.5815], ["O", 0.4823, 0.4565, 0.9684], ["P", 0.7422, 0.7329, 0.9465], ["O", 0.8822, 0.3422, 0.8855], ["O", 0.665, 0.2356, 0.7995], ["P", 0.1626, 0.8824, 0.6152], ["O", 0.0696, 0.4736, 0.7704], ["P", 0.4908, 0.3244, 0.9568], ["O", 0.8711, 0.8574, 0.9305], ["O", 0.77, 0.7843, 0.6138], ["O", 0.6124, 0.5955, 0.6937], ["O", 0.8176, 0.6317, 0.5808], ["O", 0.0355, 0.9128, 0.6232], ["P", 0.6877, 0.1766, 0.7712], ["O", 0.1538, 0.7552, 0.6268], ["O", 0.1469, 0.7237, 0.7302], ["P", 0.1699, 0.4978, 0.9529], ["O", 0.6344, 0.2533, 0.8475], ["O", 0.3536, 0.0985, 0.7233], ["O", 0.687, 0.4155, 0.8857], ["O", 0.4859, 0.9651, 0.5813], ["O", 0.5669, 0.1793, 0.7527], ["O", 0.2824, 0.5302, 0.8026], ["B", 0.9696, 0.3504, 0.7576], ["O", 0.7154, 0.4402, 0.7126], ["O", 0.2999, 0.0362, 0.6211], ["B", 0.4908, 0.1511, 0.918], ["O", 0.4531, 0.3052, 0.6272], ["O", 0.636, 0.8476, 0.5795], ["O", 0.4446, 0.3532, 0.7087], ["O", 0.9723, 0.3122, 0.6195], ["O", 0.2678, 0.4311, 0.7551], ["O", 0.701, 0.1297, 0.6227], ["P", 0.3156, 0.191, 0.6139], ["O", 0.4479, 0.3291, 0.861], ["O", 0.0064, 0.0171, 0.9679], ["P", 0.5646, 0.659, 0.6701], ["P", 0.8401, 0.1581, 0.6131], ["O", 0.6821, 0.0381, 0.7743], ["O", 0.8441, 0.0859, 0.671], ["O", 0.6354, 0.623, 0.9293], ["O", 0.1545, 0.772, 0.9188], ["O", 0.1515, 0.3549, 0.5816], ["O", 0.6321, 0.338, 0.9693], ["O", 0.713, 0.0852, 0.8331], ["O", 0.0352, 0.5001, 0.967], ["O", 0.325, 0.1275, 0.774], ["P", 0.6794, 0.5037, 0.5938], ["O", 0.8256, 0.3089, 0.7599], ["O", 0.3065, 0.6344, 0.9672], ["O", 0.879, 0.9832, 0.8293], ["P", 0.5499, 0.2871, 0.87], ["P", 0.497, 0.8336, 0.5949], ["O", 0.4949, 0.156, 0.89], ["O", 0.8237, 0.6792, 0.9668], ["P", 0.854, 0.0971, 0.82], ["P", 0.6044, 0.4406, 0.6963], ["O", 0.1991, 0.2139, 0.7269], ["O", 0.3682, 0.9278, 0.7549], ["P", 0.8242, 0.4217, 0.8993], ["O", 0.4814, 0.2929, 0.9277], ["O", 0.3574, 0.1898, 0.9699], ["P", 0.1726, 0.3486, 0.7294], ["O", 0.018, 0.4894, 0.5828], ["O", 0.1912, 0.8725, 0.9659], ["O", 0.6298, 0.1796, 0.9302], ["O", 0.4343, 0.6761, 0.6782], ["O", 0.6741, 0.9672, 0.9302], ["O", 0.1396, 0.0023, 0.929], ["O", 0.2556, 0.143, 0.6803], ["P", 0.2921, 0.7755, 0.7399], ["O", 0.1732, 0.4943, 0.9243], ["O", 0.53, 0.004, 0.9678], ["P", 0.2141, 0.9055, 0.9337], ["P", 0.4232, 0.8192, 0.6872], ["O", 0.368, 0.6972, 0.5802], ["P", 0.9042, 0.919, 0.6104], ["P", 0.1014, 0.4336, 0.6028], ["O", 0.3057, 0.8289, 0.6752], ["P", 0.6601, 0.0728, 0.946], ["O", 0.5156, 0.5457, 0.6473], ["O", 0.5447, 0.5086, 0.582], ["O", 0.961, 0.9679, 0.5808], ["O", 0.1848, 0.199, 0.617], ["O", 0.5943, 0.3898, 0.6667], ["O", 0.9008, 0.0552, 0.621], ["P", 0.394, 0.0858, 0.7538], ["O", 0.3739, 0.0214, 0.9297], ["O", 0.9401, 0.2284, 0.8045], ["O", 0.4512, 0.0168, 0.8234], ["O", 0.6929, 0.8083, 0.664], ["P", 0.2359, 0.5286, 0.7756], ["O", 0.863, 0.5089, 0.9235], ["O", 0.3166, 0.6848, 0.7621], ["P", 0.5984, 0.1348, 0.8252], ["O", 0.3581, 0.1957, 0.5825], ["O", 0.1592, 0.8725, 0.5827], ["O", 0.4984, 0.8262, 0.6235]]}, "definitions": "The barrier for holes is the channel's valence edge less the insulator's, and that for electrons is the insulator's conduction edge less the channel's. By our own rule, the glass's valence edge passes over one filled level for every 20 anions, which in oxides usually puts it 0.2 to 0.7 eV under the highest, and with nitrogen can put it further. Its conduction edge passes over up to as many empty levels that are spread over fewer than ten atoms.", "run_times": ["r²SCAN and HSE06 on the channel's crystal (8 atoms): 8 s on 16 vCPUs (Intel Xeon).", "melt, quench and vibrations of the glass with PET-MAD, 6 runs (109 atoms): 2,769 to 3,545 s each on 4 vCPUs (AMD EPYC).", "r²SCAN relaxation of the glass in the DFT code, 5 runs (109 atoms): 585 to 1,845 s each on 16 vCPUs (AMD EPYC, Intel Xeon).", "levels of the glass in the DFT code, once with HSE06 and twice with dielectric-dependent PBE0, 5 runs (109 atoms): 256 to 562 s each on 16 vCPUs (AMD EPYC, Intel Xeon).", "r²SCAN relaxation of the glass in the DFT code, with no result: 3,229 s on 16 vCPUs (Intel Xeon).", "melt and quench of the insulator on the channel with PET-MAD, 10 runs (282 atoms): 1,109 to 1,612 s each on 16 vCPUs (AMD EPYC, Intel Xeon).", "r²SCAN relaxation of the stack in the DFT code, 10 runs (378 atoms): 290 to 969 s each on 16 vCPUs (AMD EPYC, Intel Xeon)."]}